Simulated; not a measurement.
{"formula": "Bi13O20", "space_group": "I23", "property": "orbital make-up of the electronic states", "method": {"name": "r²SCAN, with Löwdin's projections of the states", "program": "our DFT code", "known_error": "In our tests on 61 crystals, our DFT code and VASP agreed within 0.05 eV on a centre and 1 point on a share nine times in ten, but another choice of orbitals often changes a share by 10 to 60% of itself, and typically moves a centre by 0.1 eV, or by 0.3 for an early metal's d and 0.7 for a metal's p."}, "notes": ["Our DFT code projects the states on free atoms' orbitals, made orthogonal by Löwdin's method, and our own script averages over energy, so counts and shares are approximate.", "A shell's centre is the mean energy of the middle 80% of its filled states, over all its element's atoms, and its marks are the means around their 10% and 90% points. Its count includes its share of the bonds, so a formally empty shell has one too.", "What a shell has below the lowest energy that is counted, as in the 2s bands of N, O and F, is left out, so its count can be short.", "Energies are from the valence-band top, and states are counted down to −12 eV, or −17 for Bi 6s. A shell may have gaps between its marks, so its centre is a mean and needn't be a level. Weight in a distant band can pull a mark far out, and the centre too.", "The shares of the highest filled and the lowest empty state are means over any states that are degenerate with them. Those within 0.3 eV can differ, since a flatter band nearby can outweigh that state.", "The rest of the states lies in shells that aren't named, such as most elements' outer s, or in no orbital, as between the atoms.", "These states are calculated without spin–orbit coupling, which would split Bi 6p.", "The remaining notes are on the crystal's structure and ground state.", "r²SCAN can choose the wrong magnetic order, or give one to a crystal that really has none."], "caution": "The crystal's structure or ground state is in some doubt; see the notes after the results.", "values": {"filled_shells": {"Bi 6s": {"electrons_per_atom": 1.7, "centre_eV": -8.85, "lower_mark_eV": -10.7, "upper_mark_eV": -1.6}, "Bi 6p": {"electrons_per_atom": 1.4, "centre_eV": -4.06, "lower_mark_eV": -5.6, "upper_mark_eV": -1.9}, "O 2p": {"electrons_per_atom": 5.0, "centre_eV": -3.04, "lower_mark_eV": -6.1, "upper_mark_eV": -1.3}}, "shares_within_0.3_eV_of_the_valence_band_top_percent": {"O 2p": 68, "Bi 6s": 24, "Bi 6p": 5, "the rest": 3}, "shares_within_0.3_eV_of_the_conduction_band_bottom_percent": {"O 2p": 65, "Bi 6s": 22, "Bi 6p": 8, "the rest": 4}, "shares_of_the_highest_filled_state_percent": {"O 2p": 68, "Bi 6s": 24, "Bi 6p": 5, "the rest": 3}, "shares_of_the_lowest_empty_state_percent": {"O 2p": 63, "Bi 6s": 22, "Bi 6p": 10, "the rest": 4}, "other_spins_edge_below_the_valence_band_top_eV": 0.68, "other_spins_edge_above_the_conduction_band_bottom_eV": 1.33, "top_and_bottom_have_opposite_spins": true}, "structure": {"cell": {"a": 10.322}, "sites": [["Bi", "2a", 0, 0, 0], ["Bi", "24f", 0.016, 0.1772, 0.6789], ["O", "8c", 0.1187, 0.1187, 0.1187], ["O", "8c", 0.3133, 0.3133, 0.3133], ["O", "24f", 0.0091, 0.3665, 0.2584]], "relaxed_in": "r²SCAN", "starting_structure": "a calculated one from the Materials Project"}, "ground_state": {"method": "r²SCAN", "program": "our DFT code", "energy_above_hull_meV_per_atom": 24, "magnetic_order": "ferromagnetic", "kind_of_order_is_decided_in_this_method": false}, "notes_on_the_results": {"notes": ["The remaining notes are on the crystal's structure and ground state.", "The magnetic order is undecided, since the lowest states are too close to rank with confidence.", "The gap depends on the order: in r²SCAN and on the same k-points, another state, with opposed spins and no net moment, has a gap that is 0.06 eV wider.", "Where a spin is spread over several atoms, as here, the gap in r²SCAN was typically about half of HSE06's in our tests."]}, "run_times": {"this_property": ["Our DFT code, r²SCAN single point with density of states (33 atoms, 4×4×4 k-mesh, 8×8×8 k-mesh for the density of states, spin-polarised): 2.2 min on 16 vCPUs (AMD EPYC)."]}}